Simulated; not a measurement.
{"formula": "CuSnIrS4", "space_group": "Imma", "property": "surface energy and band edges", "of": {"face": "(1 0 0)", "terminations": ["Sn, with S at 0.21 Å beneath it as cut", "S, with CuIrS2 at 1.59 Å beneath it as cut"]}, "method": {"name": "r²SCAN on a slab, with HSE06 for the band edges that are marked so", "program": "dft", "known_error": "In our tests on ten faces, ionisation energies were on average 0.4 eV off in HSE06 and 0.8 in r²SCAN, and up to 1.1 and 1.7 too low (MgO), and seven faces' affinities 0.3 and 0.4 eV off on average, and up to 0.9 and 1.2; the surface energy is untested."}, "notes": ["The band edges given are the crystal's own.", "The surface stress is rough: in our test on one face of a metal, it went from 0.8 to 1.9 N/m with the mesh and the thickness.", "The cut breaks 8.2 Sn–S (2.54 to 2.56 Å) and 5.5 Cu–S (2.36 Å) bonds per nm², for the two new faces together.", "The slab's two sides differ, so its energy and stress are their means, and any pair of numbers is in the order of the terminations.", "The slab is bare and stoichiometric. A learned potential (PET-OMat) chose its cut and starting positions, from which r²SCAN relaxed it, with its middle held. A reconstruction may have been missed.", "The values leave out spin–orbit coupling.", "The remaining notes are on the crystal's structure and ground state.", "r²SCAN puts Cu's and Ag's filled d levels too high, so such a compound's gap is typically 0.6 to 1.1 eV too narrow, and can close."], "caution": "Some of these results are doubtful; see the notes after them.", "structure": {"cell": {"a": 7.199, "b": 7.225, "c": 10.12}, "sites": [["Cu", "4e", 0, 0.25, 0.6223], ["Sn", "4c", 0.25, 0.25, 0.25], ["Ir", "4a", 0, 0, 0], ["S", "8h", 0, 0.0011, 0.7647], ["S", "8i", 0.2207, 0.25, 0.0003]], "relaxed_in": "r²SCAN", "starting_structure": "a calculated one from the Alexandria database", "slab": {"atoms": 70, "thickness_A": 18.0, "surface_cell": {"a": 7.22, "b": 10.12, "gamma": 90.0}}}, "values": {"mean_surface_energy_J_per_m2": 0.72, "ionisation_energy_eV": [4.7, 6.08], "electron_affinity_eV": [3.77, 5.15], "ionisation_energy_hse06_eV": [5.25, 6.37], "electron_affinity_hse06_eV": [3.71, 4.83], "work_function_eV": [4.64, 6.03], "mean_tensile_surface_stress_averaged_over_directions_N_per_m": 0.2, "outer_atoms_move_out_from_slab_middle_A": [{"Sn": 0.23}, {"S": -0.08}]}, "ground_state": {"method": "r²SCAN", "program": "dft", "energy_above_hull_meV_per_atom": 0, "magnetic_order": "none"}, "notes_on_the_results": {"notes": ["The slab has no gap, because its faces have states of their own or charge passes between them. Moments or a larger reconstruction could open a gap and lower the energy.", "The band edges in HSE06 rest on its gap for the crystal, of 1.54 eV. In our tests on eight semiconductors of Ru or Ir, HSE06's gaps were 0.3 eV wider than measured on average, and r²SCAN's were the nearer in six.", "HSE06 was run on a mesh that is coarse for a slab with no gap, so its band edges are less sure.", "Another cut of this face gives 0.7 J/m²."]}, "run_times": {"this_property": ["The learned potential PET-OMat, first guess at the structure, which DFT may not use (14 atoms): 8 s on 4 vCPUs (AMD EPYC).", "The learned potential PET-OMat, screening and relaxations of candidate slabs, 3 runs (at most 128 atoms): from 91 s (1 face) to 7.6 min (12 faces) on 16 vCPUs (AMD EPYC), summing to 12 min.", "r²SCAN single point, 22 runs: from 29 s (56 atoms, 6 k-points, cell with vacuum) to 5.9 min (70 atoms, 48 k-points, cell with vacuum) on 16 vCPUs, summing to 52 min.", "r²SCAN single point, 6 runs: from 24 s (14 atoms, 192 k-points) to 69 s (42 atoms, 6 k-points, cell with vacuum) on 4 vCPUs (Intel Xeon), summing to 4.6 min.", "r²SCAN relaxation in a fixed cell, 15 runs (cell with vacuum): from 26 s (28 atoms, 36 k-points, 5 steps) to 5.5 min (56 atoms, 15 k-points, 6 steps) on 16 vCPUs, summing to 28 min.", "HSE06 single point with band energies (14 atoms, 4×4×4 k-mesh, bands at 2 k-points): 43 s on 16 vCPUs (AMD EPYC).", "r²SCAN single point with band energies (14 atoms, 4×4×4 k-mesh, bands at 1 k-point): 16 s on 4 vCPUs (Intel Xeon).", "r²SCAN single point with band energies (84 atoms, 40 k-points, bands at 17 k-points, cell with vacuum): 5.7 min on 16 vCPUs (Intel Xeon).", "HSE06 single point, 5 runs (cell with vacuum): from 2.2 min (42 atoms, 6 k-points) to 8.8 min (56 atoms, 9 k-points) on 16 vCPUs (Intel Xeon), summing to 25 min.", "Together these used 33 vCPU-hours.", "These runs were for 5 cuts of its faces together."]}}